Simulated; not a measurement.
{"formula": "RbZn4(BO3)3", "space_group": "P2/c", "property": "point defect", "of": {"defect": "Li on Zn's site", "site": ["Zn", "4g", 0.487, 0.1494, 0.1246]}, "method": {"name": "HSE06 supercell at one k-point, with the atoms held where r²SCAN left them after a search in PBEsol, and corrected for its size", "program": "VASP 6.6.1, with our DFT code for the band gap and the permittivities, and pydefect 0.10.1 for the correction", "known_error": "Only two deep acceptors' levels were checked, which were 0.06 and 0.13 eV deeper than measured; it binds localised holes less deeply than our study in r²SCAN, by up to 2 eV in the widest gaps."}, "notes": ["Charges from +1 to −1 were calculated, in a supercell of 68 atoms whose images lie 8.5 Å apart. There, at one mean-value k-point, away from Γ, VASP relaxed nine defect structures with PBEsol, and then, with r²SCAN, the best at each charge that the defect held. A relaxation stops, often at its first step in the second functional, once it is predicted to gain under 4 meV more in the first or 8 meV in the second, and that gain is counted. One that runs out of steps may have up to 50 meV left. The size correction (after Kumagai and Oba) uses a static permittivity of 6.7 to 8.2 by axis. Of two sites it is on the one that is lowest at a charge of −1, by 0.21 eV in PBEsol. Its other charges were started only there, and on another site its levels may differ.", "Only the nearest neighbours are listed, so longer bonds may be left out.", "The remaining notes are on the crystal's structure and ground state.", "The gap in r²SCAN is typically 20 to 30% too narrow, by our tests."], "caution": "Some of these results are doubtful; see the notes after them.", "structure": {"cell": {"a": 6.854, "b": 5, "c": 12.696, "beta": 92.46}, "sites": [["Rb", "2e", 0, 0.2289, 0.25], ["Zn", "4g", 0.209, 0.3348, 0.5609], ["Zn", "4g", 0.487, 0.1494, 0.1246], ["B", "2f", 0.5, 0.6538, 0.25], ["B", "4g", 0.1897, 0.1531, 0.9535], ["O", "2f", 0.5, 0.3773, 0.25], ["O", "4g", 0.0436, 0.2525, 0.8914], ["O", "4g", 0.2628, 0.1057, 0.4381], ["O", "4g", 0.2737, 0.2956, 0.0378], ["O", "4g", 0.4065, 0.2087, 0.669]], "relaxed_in": "r²SCAN", "starting_structure": "a measured one from the Crystallography Open Database"}, "values": {"host_band_gap_eV": 4.76, "stable_charges": [0, -1], "further_charges_may_be_stable": true, "transition_levels": [{"charges": "0/-1", "above_valence_band_eV": 0.72, "below_conduction_band_eV": 4.05}]}, "ground_state": {"method": "r²SCAN", "program": "our DFT code", "energy_above_hull_meV_per_atom": 4, "magnetic_order": "none"}, "notes_on_the_results": {"notes": ["VASP then ran HSE06 on three of the defect's structures and on the perfect cell, with the atoms held. Those are the states that were stable in r²SCAN or might become so, and the hybrid hasn't tested any other charge. The valence-band top is the perfect cell's highest level, moved by r²SCAN's step from its k-point to the true top, and the gap of 4.8 eV is HSE06's by our DFT code.", "As the Fermi level rises through the gap, the defect's charge goes from 0 to −1. (0/−1) lies 0.72 eV above the valence-band top and 4.05 eV below the conduction-band bottom. No positive state was found to be stable in the gap (but no starting structure put a second hole into the first one's distortion).", "Counting from the valence-band top, the study from r²SCAN's energies, in the same gap, has (0/−1) at 1.53 eV. That study's energy at a charge of 0 isn't plain r²SCAN's, whose self-interaction tends to spread a carrier. The trapped hole's energy is taken from its orbital, as calculated in the same structure without that carrier.", "At a charge of −1, it has 4 O at 1.94 Å, where Zn had 4 O at 1.93 to 1.96 Å. At a charge of 0, with one unpaired electron and 80% of the atoms' spin on two O, it has 4 O at 1.90 to 2.08 Å, where Zn had 4 O at 1.93 to 1.96 Å.", "With self-interaction taken out, the study in r²SCAN traps a hole 1.53 eV from the valence-band top, at a charge of 0. Methods can differ by half an eV or more on such a carrier, even on one structure.", "HSE06 often makes so wide a gap too narrow, by a few tenths of an eV or, in the widest, by over 2 eV, so levels may lie further from one edge or both than is given, and one just inside the true gap may be missed."]}, "run_times": {"this_property": ["Our DFT code, r²SCAN single point (34 atoms, 24 k-points): 45 s on 4 vCPUs (Intel Xeon).", "Our DFT code, HSE06 single point with band energies (34 atoms, 18 k-points, bands at 1 k-point): 2.6 min on 16 vCPUs (Intel Xeon).", "Our DFT code, r²SCAN single point with band energies (34 atoms, 50 k-points, bands at 4 k-points): 18 s on 16 vCPUs (Intel Xeon).", "Our DFT code, r²SCAN DFPT Γ-point phonons, permittivity and Born charges with their ground state (34 atoms, 24 k-points, further k-points of its own for the field's response): 3.3 min on 16 vCPUs (Intel Xeon).", "pydefect, finite-size charge corrections, 15 runs: 2 to 4 s each on 4 vCPUs (AMD EPYC), summing to 39 s.", "Its runs, timed or not, include those on the perfect crystal, and the semilocal search for the defect's structures."]}}